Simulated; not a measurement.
{"formula": "KNbS4", "space_group": "C2/c", "property": "band gap", "method": {"name": "HSE06, without phonons or spin–orbit coupling, but for the values that name the coupling", "program": "dft", "known_error": "In our tests on 150 semiconductors to which it gave 1 to 4 eV, HSE06 missed the measured gap by 0.3 eV on average, and was up to about 1 eV too narrow in ionic ones."}, "notes": ["HSE06's band edges were sought on its k-mesh, at points where the ground state's bands lie at or near their edges, and where its own levels pointed to a narrower gap. So a place that symmetry doesn't fix is usually taken from those bands, and is only rough.", "Coordinates of k are in the reciprocal axes of the conventional cell."], "structure": {"cell": {"a": 7.741, "b": 12.34, "c": 6.576, "beta": 93}, "sites": [["K", "4e", 0, 0.1337, 0.25], ["Nb", "4e", 0, 0.5604, 0.25], ["S", "8f", 0.1017, 0.2636, 0.6548], ["S", "8f", 0.2112, 0.5123, 0.5131]], "relaxed_in": "r²SCAN+rVV10", "starting_structure": "a calculated one from the Alexandria database"}, "values": {"band_gap_eV": 1.49, "gap_type": "indirect", "valence_top_at": "near k = (0.4, 0, 0.25)", "conduction_bottom_at": "zone-boundary point k = (0, 1, 0)", "least_direct_gap_eV": 1.62, "least_direct_gap_at": "zone-boundary point k = (0, 1, 0)", "band_gap_with_spin_orbit_eV": 1.49}, "ground_state": {"method": "r²SCAN+rVV10", "program": "dft", "energy_above_hull_meV_per_atom": 62, "band_gap_eV": 0.96, "magnetic_order": "none"}, "notes_on_the_results": {"notes": ["Spin–orbit coupling doesn't change the gap in r²SCAN on this structure, and so is taken not to change HSE06's."]}, "run_times": {"this_property": ["HSE06 single point with band energies (12 atoms, 60 k-points, bands at 5 k-points): 27 s on 16 vCPUs (AMD EPYC).", "r²SCAN single point, 2 runs (12 atoms): 7 s (36 k-points) and 14 s (120 k-points) on 4 vCPUs (AMD EPYC).", "r²SCAN single point with band energies (12 atoms, 36 k-points, bands at 80 k-points): 9 s on 16 vCPUs (AMD EPYC).", "r²SCAN single point with band energies (12 atoms, 36 k-points, bands at 16 k-points): 7 s on 4 vCPUs (AMD EPYC).", "r²SCAN+SOC single point with band energies (12 atoms, 36 k-points, with a search for the band edges over many further k-points): 8 s on 16 vCPUs (AMD EPYC).", "Together these used 14 vCPU-minutes.", "Of these, the runs added for a study of the band edges with spin–orbit coupling (methods run: r²SCAN, r²SCAN+SOC) used 6.4 vCPU-minutes.", "A calculation may also rest on runs that weren't added for it."]}}